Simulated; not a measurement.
{"formula": "Rb2WO4", "space_group": "C2/m", "property": "point defect", "of": {"defect": "interstitial Rb"}, "method": {"name": "HSE06 supercell at one k-point, with the atoms held where r²SCAN left them after a search in PBEsol, and corrected for its size", "program": "VASP 6.6.1, with our DFT code for the band gap and the permittivities, and pydefect 0.10.1 for the correction"}, "notes": ["Charges from +1 to −1 were calculated, in a supercell of 56 atoms whose images lie 10.1 Å apart. There, at one mean-value k-point, away from Γ, VASP relaxed seven defect structures with PBEsol, and then, with r²SCAN, the best at each charge that the defect held. A relaxation stops, often at its first step in the second functional, once it is predicted to gain under 4 meV more in the first or 8 meV in the second, and that gain is counted. One that runs out of steps may have up to 50 meV left. The size correction (after Kumagai and Oba) uses a static permittivity of 5.0 to 8.0 by axis.", "Only its likeliest places were calculated, so a lower one may have been missed. Only the nearest neighbours are listed, so longer bonds may be left out.", "In such a compound of W, HSE06's gap may be too wide as well as too narrow, and the levels' depths err with it.", "The remaining notes are on the crystal's structure and ground state.", "In a wide-gap oxide of Ti, V, Nb, Ta, Mo or W, the gap in r²SCAN is typically 0 to 15% below the measured edge of absorption, by our tests."], "caution": "Some of these results are doubtful; see the notes after them.", "structure": {"cell": {"a": 12.874, "b": 6.27, "c": 7.874, "beta": 115.82}, "sites": [["Rb", "4i", 0.0104, 0, 0.2368], ["Rb", "4i", 0.3444, 0, 0.2553], ["W", "4i", 0.3257, 0, 0.7774], ["O", "4i", 0.1746, 0, 0.6258], ["O", "4i", 0.4097, 0, 0.6472], ["O", "8j", 0.1421, 0.2681, 0.0782]], "relaxed_in": "r²SCAN", "starting_structure": "a measured one from the Crystallography Open Database"}, "values": {"host_band_gap_eV": 6.17, "stable_charges": [1, 0], "further_charges_may_be_stable": true, "transition_levels": [{"charges": "+1/0", "above_valence_band_eV": null, "below_conduction_band_eV": null}]}, "ground_state": {"method": "r²SCAN", "program": "our DFT code", "energy_above_hull_meV_per_atom": 0, "magnetic_order": "none"}, "notes_on_the_results": {"notes": ["VASP then ran HSE06 on two of the defect's structures and on the perfect cell, with the atoms held. Those are the states that were stable in r²SCAN or might become so, and the hybrid hasn't tested any other charge. The valence-band top is the perfect cell's highest level, moved by r²SCAN's step from its k-point to the true top, and the gap of 6.2 eV is HSE06's by our DFT code. These values leave out spin–orbit coupling, which hardly changes the ground state's gap.", "As the Fermi level rises through the gap, the defect's charge goes from +1 to 0. (+1/0) isn't settled: at a charge of 0, the study in r²SCAN, with self-interaction taken out, traps its electron, and the hybrid binds it less than that study does, and by under 0.6 eV if at all, on a structure from that study. It isn't known whether the defect can turn negative.", "Counting from the valence-band top, the study from r²SCAN's energies, in the same gap, has (+1/0) at 4.73 eV. That study's energy at a charge of 0 isn't plain r²SCAN's, whose self-interaction tends to spread a carrier. The trapped electron's energy is taken from its orbital, as calculated in the same structure without that carrier.", "At a charge of +1, it has 4 O at 2.67 Å and 4 Rb at 3.09 to 3.12 Å.", "With self-interaction taken out, the study in r²SCAN traps an electron 1.44 eV from the conduction-band bottom, at a charge of 0. Methods can differ by half an eV or more on such a carrier, even on one structure.", "These further numbers aren't settled. A state at a charge of 0 isn't counted, since a carrier is bound less than in r²SCAN with its self-interaction taken out. If it is counted, then by HSE06's own states, at +1 and 0, (+1/0) lies 0.41 eV below the conduction-band bottom.", "No starting structure put a second electron into the first one's distortion, so a state with two may lie lower than any here, which would deepen its level or add one."], "on_the_method": {"known_error": "This sort of defect wasn't checked systematically, but donors' levels deeper than 0.1 eV were 0.3 eV from measured ones on average, and anion vacancies' 0.5 eV."}}, "run_times": {"this_property": ["Our DFT code, r²SCAN single point (14 atoms, 36 k-points): 11 s on 4 vCPUs (Intel Xeon Platinum 8259CL).", "Our DFT code, HSE06 single point with band energies (14 atoms, 3×3×3 k-mesh, bands at 3 k-points): 88 s on 16 vCPUs (Intel Xeon).", "Our DFT code, r²SCAN single point with band energies (14 atoms, 75 k-points, bands at 4 k-points): 16 s on 4 vCPUs (Intel Xeon 6975P-C).", "Our DFT code, r²SCAN DFPT Γ-point phonons, permittivity and Born charges with their ground state (14 atoms, 36 k-points, further k-points of its own for the field's response): 51 s on 4 vCPUs (Intel Xeon 6975P-C).", "pydefect, finite-size charge corrections, 15 runs: 2 to 3 s each on 4 vCPUs, summing to 31 s.", "Its runs, timed or not, include those on the perfect crystal, and the semilocal search for the defect's structures."]}}